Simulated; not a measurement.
{"formula": "NaLaS2", "space_group": "R-3m", "property": "refractive index and optical absorption", "method": {"name": "r²SCAN+rVV10 by independent particles, moved to HSE06's gap, without excitons, local fields, phonons or spin–orbit coupling", "program": "dft", "known_error": "In our tests on 54 crystals with direct gaps over 1.2 eV, it missed the refractive index measured below the gap by 3% on average, while Abbe numbers were about a quarter too high, and absorption near the edge was often only half the measured."}, "notes": ["r²SCAN+rVV10 misplaces the f levels of La, so the transitions from or to them are unreliable.", "The onsets share the error of HSE06's gap. In our tests on 150 semiconductors to which it gave 1 to 4 eV, HSE06 missed the measured gap by 0.3 eV on average, and was up to about 1 eV too narrow in ionic ones.", "Coordinates of k are in the reciprocal axes of the conventional cell.", "The remaining notes are on the crystal's structure and ground state.", "The gap in r²SCAN+rVV10 is typically 20 to 30% too narrow, by our tests."], "structure": {"cell": {"a": 4.208, "c": 19.646}, "sites": [["Na", "3a", 0, 0, 0], ["La", "3b", 0, 0, 0.5], ["S", "6c", 0, 0, 0.2464]], "relaxed_in": "r²SCAN+rVV10", "starting_structure": "a calculated one from the Alexandria database"}, "values": {"refractive_index_at_long_wavelengths": 2.22, "electronic_permittivity": 4.94, "refractive_index_at_589_nm": 2.33, "refractive_index_at_589_nm_by_polarisation": {"across c": 2.38, "along c": 2.24}, "birefringence_at_long_wavelengths": 0.118, "birefringence_at_589_nm": 0.139, "abbe_number": 14, "onset_of_direct_absorption_at_1_per_μm_eV": 3.81, "onset_above_band_gap_eV": 0.48, "onset_of_direct_absorption_at_10_per_μm_eV": 3.85, "direct_absorption_at_589_nm_per_μm": 0, "efficiency_of_an_ideal_solar_cell_0.5_μm_thick_by_direct_absorption_percent": 0.2}, "ground_state": {"method": "r²SCAN+rVV10", "program": "dft", "energy_above_hull_meV_per_atom": 0, "magnetic_order": "none"}, "notes_on_the_results": {"notes": ["Every transition is moved up by 0.55 eV, which makes the least direct gap 3.81 eV, as in HSE06. The band gap in HSE06 is 3.33 eV, and without phonons nothing is absorbed between the two.", "The transition across r²SCAN+rVV10's least direct gap, at the zone-boundary point k = (0, 0.5, 1), is allowed: its Kane energy 2|p|²/m is 1.66 eV, as a mean over polarisations (0.82 across c and 3.3 along c). Another strong transition lies only 0.07 eV higher, and isn't counted.", "Up to 11 eV, the mean ε₂, smoothed by 0.1 eV, has peaks of 6.3 at 4.5 eV, 6.3 at 5.4 eV and 8.6 at 7.1 eV."]}, "run_times": {"this_property": ["HSE06 single point with band energies (4 atoms, 108 k-points, bands at 4 k-points): 9 s on 16 vCPUs (Intel Xeon).", "r²SCAN+rVV10 single point with independent-particle optics (4 atoms, 196 k-points, 48 bands, k·p interpolation between the k-points): 12 s on 4 vCPUs (AMD EPYC).", "r²SCAN+rVV10 single point with independent-particle optics (4 atoms, 196 k-points, 1 k-point for the optics, 21 empty bands): 6 s on 4 vCPUs (AMD EPYC).", "Together these used 3.6 vCPU-minutes."]}}